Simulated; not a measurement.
{"material": "Mg₀.₂₅Zn₀.₇₅O/ZnO on ZnO(0001)", "family": "junctions of wurtzite nitrides and oxides", "design": {"substrate": "ZnO", "face": "0001", "first": "Mg0.25Zn0.75O", "second": "ZnO"}, "junction": "Mg₀.₂₅Zn₀.₇₅O/ZnO on ZnO(0001)", "substrate": "ZnO", "face": "0001", "method": "VASP. Each layer is strained to the substrate's lattice and relaxed in r²SCAN+rVV10. Its band edges are HSE06's, plus the shift that spin–orbit coupling gives the valence edge in r²SCAN. A superlattice of the two, relaxed in r²SCAN, lines them up. An alloy's conduction edge is the centre of its lowest unfolded valley.", "check_against_measurements": {"summary": "Against ten measured wurtzite junctions, all with GaN or ZnO as one side, changes in the barrier for holes were worse than predicting none. That comes from ScAlN on GaN, which missed a second-hand value (Jin et al., 2020, as quoted by Lonergan et al., 2026) by 0.79 eV. Our DFT code gives the same barrier within 0.01, and the cause is unchecked. Scandium was left out of these rules after that was seen. The other nine missed by 0.07 on average, where their measured barriers average only 0.11 and none is over 0.25, so they miss the bar too. Of four barriers for electrons, two came out at about half the measured value, and one at over twice it. Larger barriers are unchecked, and the gaps weren't scored.", "properties": {"barrier for electrons": {"bar": "missed, with only four measured junctions against the six needed, which were 0.18 eV off on barriers that average 0.33", "least_change_taken_as_resolved": "0.35 eV"}, "barrier for holes": {"bar": "missed, with an error in a change of 0.25 eV, or 0.09 without one junction with scandium, where predicting no change has 0.17 and the bar is half of that", "least_change_taken_as_resolved": "0.35 eV"}}, "failed": {"barrier for holes, counting one junction with scandium, which was then left out of the family": "an error in a change of 0.25 eV, against a bar of 0.09 and 0.17 for predicting no change"}}, "limits": "The atoms are at rest and the interfaces abrupt. Each layer is taken as coherent and uniform, whether or not it could be grown so. This method's gaps are mostly too small, by up to about 0.3 eV in cubic III–V compounds, 0.5 in cubic II–VI ones and 0.9 in ZnO, so it can close a narrow gap that is really open. On this polar face the layers' polarisation gives them fields. The barriers are the steps at the interfaces, without those. An alloy's small cell can split its top valence bands without any strain, which lifts its valence edge. The small cell also mixes the valleys, so the conduction edge can lie 0.3 eV above the cell's lowest level, and is then uncertain by about 0.1. The line-up is the mean over two cuts of the alloy's cell, of which the first is shown.", "definition": "A barrier is the step in energy that a carrier meets in passing from the first layer into the second, as the mean of the superlattice's two interfaces. For electrons it is the second layer's conduction edge less the first's, and for holes the first layer's valence edge less the second's.", "barriers_eV": {"HSE06": {"electrons": -0.362, "holes": -0.2}, "HSE06 with spin–orbit coupling": {"electrons": -0.362, "holes": -0.203}}, "alignment_as_calculated": "of type I, with both carriers in the second layer, though its smaller barrier is near enough to zero for the method's error to change the type", "fields_along_0001_in_the_superlattices_layers_MV_per_cm": [0.5, -0.6], "first_layer": {"material": "Mg0.25Zn0.75O", "cell": "one special quasirandom structure of 32 atoms", "unstrained_a_by_Vegards_law_A": 3.23, "mean_strain_in_plane_percent": -0.06, "strain_along_growth_axis_percent": -0.29, "mean_tensile_stress_in_plane_GPa": -0.7, "mean_bond_lengths_A": {"Mg–O": 1.957, "Zn–O": 1.971}, "band_gap_eV": {"HSE06": 3.053, "HSE06 with spin–orbit coupling": 3.037}, "HSE06_valleys_above_conduction_edge_eV": {"Γ": [0.0], "U": [4.53, 4.56, 4.56], "M": [5.15, 5.17, 5.17], "K": [6.22]}, "r2SCAN_splitting_of_top_two_valence_bands_by_strain_and_the_cells_low_symmetry_eV": 0.036, "structure_before_relaxing": {"cell_A": [[6.456, 0.0, 0.0], [-3.228, 5.591, 0.0], [0.0, 0.0, 10.424]], "symbols": ["Mg", "O", "Zn", "O", "Zn", "O", "Zn", "O", "Zn", "O", "Mg", "O", "Zn", "O", "Zn", "O", "Zn", "O", "Zn", "O", "Mg", "O", "Zn", "O", "Zn", "O", "Zn", "O", "Mg", "O", "Zn", "O"], "positions_A": [[0.0, 1.864, 1.303], [0.0, 1.864, 3.257], [1.614, 0.932, 3.909], [1.614, 0.932, 0.651], [0.0, 1.864, 6.515], [0.0, 1.864, 8.469], [1.614, 0.932, 9.121], [1.614, 0.932, 5.863], [-1.614, 4.659, 1.303], [-1.614, 4.659, 3.257], [0.0, 3.727, 3.909], [0.0, 3.727, 0.651], [-1.614, 4.659, 6.515], [-1.614, 4.659, 8.469], [0.0, 3.727, 9.121], [0.0, 3.727, 5.863], [3.228, 1.864, 1.303], [3.228, 1.864, 3.257], [4.842, 0.932, 3.909], [4.842, 0.932, 0.651], [3.228, 1.864, 6.515], [3.228, 1.864, 8.469], [4.842, 0.932, 9.121], [4.842, 0.932, 5.863], [1.614, 4.659, 1.303], [1.614, 4.659, 3.257], [3.228, 3.727, 3.909], [3.228, 3.727, 0.651], [1.614, 4.659, 6.515], [1.614, 4.659, 8.469], [3.228, 3.727, 9.121], [3.228, 3.727, 5.863]]}, "structure_after_relaxing": {"cell_A": [[6.456, 0.0, 0.0], [-3.228, 5.591, 0.0], [0.0, 0.0, 10.389]], "symbols": ["Mg", "O", "Zn", "O", "Zn", "O", "Zn", "O", "Zn", "O", "Mg", "O", "Zn", "O", "Zn", "O", "Zn", "O", "Zn", "O", "Mg", "O", "Zn", "O", "Zn", "O", "Zn", "O", "Mg", "O", "Zn", "O"], "positions_A": [[0.0, 1.861, 1.27], [0.0, 1.881, 3.233], [1.59, 0.932, 3.888], [1.609, 0.937, 0.662], [-0.012, 1.868, 6.485], [-0.001, 1.864, 8.47], [1.626, 0.927, 9.076], [1.613, 0.934, 5.867], [-1.611, 4.668, 1.282], [-1.606, 4.66, 3.261], [-0.003, 3.726, 3.876], [0.004, 3.722, 0.678], [-1.618, 4.647, 6.472], [-1.613, 4.651, 8.456], [0.01, 3.737, 9.089], [0.011, 3.732, 5.841], [3.227, 1.85, 1.296], [3.226, 1.862, 3.278], [4.864, 0.94, 3.889], [4.847, 0.936, 0.666], [3.23, 1.865, 6.461], [3.229, 1.86, 8.428], [4.83, 0.922, 9.082], [4.835, 0.928, 5.866], [1.615, 4.669, 1.293], [1.606, 4.661, 3.275], [3.234, 3.742, 3.883], [3.227, 3.722, 0.67], [1.617, 4.661, 6.468], [1.619, 4.655, 8.435], [3.225, 3.716, 9.085], [3.218, 3.721, 5.862]]}}, "second_layer": {"material": "ZnO", "cell": "four atoms", "unstrained_a_by_Vegards_law_A": 3.228, "mean_strain_in_plane_percent": 0.0, "strain_along_growth_axis_percent": -0.02, "mean_tensile_stress_in_plane_GPa": -0.1, "mean_bond_lengths_A": {"Zn–O": 1.97}, "band_gap_eV": {"HSE06": 2.491, "HSE06 with spin–orbit coupling": 2.472}, "HSE06_valleys_above_conduction_edge_eV": {"Γ": [-0.0], "U": [4.82, 4.82, 4.82], "M": [5.35, 5.35, 5.35], "K": [6.86]}, "r2SCAN_splitting_of_top_two_valence_bands_eV": 0.036, "structure_before_relaxing": {"cell_A": [[3.228, 0.0, 0.0], [-1.614, 2.796, 0.0], [0.0, 0.0, 5.214]], "symbols": ["Zn", "O", "Zn", "O"], "positions_A": [[0.0, 1.864, 1.304], [0.0, 1.864, 3.259], [1.614, 0.932, 3.91], [1.614, 0.932, 0.652]]}, "structure_after_relaxing": {"cell_A": [[3.228, 0.0, 0.0], [-1.614, 2.796, 0.0], [0.0, 0.0, 5.213]], "symbols": ["Zn", "O", "Zn", "O"], "positions_A": [[0.0, 1.864, 1.293], [-0.0, 1.864, 3.268], [1.614, 0.932, 3.899], [1.614, 0.932, 0.662]]}}, "superlattice_before_relaxing": {"cell_A": [[6.456, 0.0, 0.0], [-3.228, 5.591, 0.0], [0.0, 0.0, 31.223]], "symbols": ["Mg", "O", "Zn", "O", "Zn", "O", "Zn", "O", "Zn", "O", "Mg", "O", "Zn", "O", "Zn", "O", "Zn", "O", "Zn", "O", "Mg", "O", "Zn", "O", "Zn", "O", "Zn", "O", "Mg", "O", "Zn", "O", "Mg", "O", "Zn", "O", "Zn", "O", "Mg", "O", "Zn", "O", "Zn", "O", "Zn", "O", "Zn", "O", "Zn", "O", "Zn", "O", "Zn", "O", "Zn", "O", "Zn", "O", "Zn", "O", "Zn", "O", "Zn", "O", "Zn", "O", "Zn", "O", "Zn", "O", "Zn", "O", "Zn", "O", "Zn", "O", "Zn", "O", "Zn", "O", "Zn", "O", "Zn", "O", "Zn", "O", "Zn", "O", "Zn", "O", "Zn", "O", "Zn", "O", "Zn", "O"], "positions_A": [[0.0, 1.861, 1.27], [0.0, 1.881, 3.233], [1.59, 0.932, 3.888], [1.609, 0.937, 0.662], [-0.012, 1.868, 6.485], [-0.001, 1.864, 8.47], [1.626, 0.927, 9.076], [1.613, 0.934, 5.867], [-1.611, 4.668, 1.282], [-1.606, 4.66, 3.261], [-0.003, 3.726, 3.876], [0.004, 3.722, 0.678], [-1.618, 4.647, 6.472], [-1.613, 4.651, 8.456], [0.01, 3.737, 9.089], [0.011, 3.732, 5.841], [3.227, 1.85, 1.296], [3.226, 1.862, 3.278], [4.864, 0.94, 3.889], [4.847, 0.936, 0.666], [3.23, 1.865, 6.461], [3.229, 1.86, 8.428], [4.83, 0.922, 9.082], [4.835, 0.928, 5.866], [1.615, 4.669, 1.293], [1.606, 4.661, 3.275], [3.234, 3.742, 3.883], [3.227, 3.722, 0.67], [1.617, 4.661, 6.468], [1.619, 4.655, 8.435], [3.225, 3.716, 9.085], [3.218, 3.721, 5.862], [0.0, 1.861, 11.659], [0.0, 1.881, 13.623], [1.59, 0.932, 14.277], [1.609, 0.937, 11.052], [-1.611, 4.668, 11.671], [-1.606, 4.66, 13.65], [-0.003, 3.726, 14.265], [0.004, 3.722, 11.067], [3.227, 1.85, 11.685], [3.226, 1.862, 13.667], [4.864, 0.94, 14.279], [4.847, 0.936, 11.055], [1.615, 4.669, 11.683], [1.606, 4.661, 13.664], [3.234, 3.742, 14.272], [3.227, 3.722, 11.06], [0.0, 1.864, 16.877], [-0.0, 1.864, 18.852], [1.614, 0.932, 19.484], [1.614, 0.932, 16.246], [0.0, 1.864, 22.09], [-0.0, 1.864, 24.065], [1.614, 0.932, 24.696], [1.614, 0.932, 21.459], [0.0, 1.864, 27.303], [-0.0, 1.864, 29.278], [1.614, 0.932, 29.909], [1.614, 0.932, 26.672], [-1.614, 4.659, 16.877], [-1.614, 4.659, 18.852], [-0.0, 3.727, 19.484], [0.0, 3.727, 16.246], [-1.614, 4.659, 22.09], [-1.614, 4.659, 24.065], [-0.0, 3.727, 24.696], [0.0, 3.727, 21.459], [-1.614, 4.659, 27.303], [-1.614, 4.659, 29.278], [-0.0, 3.727, 29.909], [0.0, 3.727, 26.672], [3.228, 1.864, 16.877], [3.228, 1.864, 18.852], [4.842, 0.932, 19.484], [4.842, 0.932, 16.246], [3.228, 1.864, 22.09], [3.228, 1.864, 24.065], [4.842, 0.932, 24.696], [4.842, 0.932, 21.459], [3.228, 1.864, 27.303], [3.228, 1.864, 29.278], [4.842, 0.932, 29.909], [4.842, 0.932, 26.672], [1.614, 4.659, 16.877], [1.614, 4.659, 18.852], [3.228, 3.727, 19.484], [3.228, 3.727, 16.246], [1.614, 4.659, 22.09], [1.614, 4.659, 24.065], [3.228, 3.727, 24.696], [3.228, 3.727, 21.459], [1.614, 4.659, 27.303], [1.614, 4.659, 29.278], [3.228, 3.727, 29.909], [3.228, 3.727, 26.672]]}, "superlattice_after_relaxing": {"cell_A": [[6.456, 0.0, 0.0], [-3.228, 5.591, 0.0], [0.0, 0.0, 31.223]], "symbols": ["Mg", "O", "Zn", "O", "Zn", "O", "Zn", "O", "Zn", "O", "Mg", "O", "Zn", "O", "Zn", "O", "Zn", "O", "Zn", "O", "Mg", "O", "Zn", "O", "Zn", "O", "Zn", "O", "Mg", "O", "Zn", "O", "Mg", "O", "Zn", "O", "Zn", "O", "Mg", "O", "Zn", "O", "Zn", "O", "Zn", "O", "Zn", "O", "Zn", "O", "Zn", "O", "Zn", "O", "Zn", "O", "Zn", "O", "Zn", "O", "Zn", "O", "Zn", "O", "Zn", "O", "Zn", "O", "Zn", "O", "Zn", "O", "Zn", "O", "Zn", "O", "Zn", "O", "Zn", "O", "Zn", "O", "Zn", "O", "Zn", "O", "Zn", "O", "Zn", "O", "Zn", "O", "Zn", "O", "Zn", "O"], "positions_A": [[-0.003, 1.851, 1.275], [-0.004, 1.879, 3.233], [1.588, 0.928, 3.886], [1.602, 0.931, 0.659], [-0.009, 1.869, 6.481], [0.001, 1.864, 8.464], [1.628, 0.928, 9.073], [1.618, 0.936, 5.862], [-1.613, 4.659, 1.281], [-1.608, 4.654, 3.259], [-0.01, 3.721, 3.879], [-0.002, 3.707, 0.671], [-1.616, 4.646, 6.467], [-1.612, 4.652, 8.449], [0.009, 3.736, 9.087], [0.017, 3.735, 5.838], [3.224, 1.846, 1.288], [3.223, 1.859, 3.269], [4.859, 0.934, 3.887], [4.848, 0.931, 0.661], [3.233, 1.866, 6.456], [3.23, 1.863, 8.419], [4.83, 0.925, 9.079], [4.834, 0.926, 5.864], [1.607, 4.66, 1.287], [1.595, 4.653, 3.269], [3.226, 3.738, 3.881], [3.224, 3.719, 0.663], [1.621, 4.662, 6.469], [1.617, 4.658, 8.429], [3.224, 3.719, 9.08], [3.215, 3.72, 5.86], [0.004, 1.859, 11.663], [0.003, 1.891, 13.624], [1.6, 0.942, 14.272], [1.609, 0.939, 11.048], [-1.606, 4.669, 11.673], [-1.598, 4.664, 13.652], [0.004, 3.735, 14.272], [0.006, 3.717, 11.065], [3.231, 1.853, 11.679], [3.231, 1.871, 13.655], [4.862, 0.943, 14.272], [4.854, 0.939, 11.052], [1.617, 4.669, 11.679], [1.606, 4.664, 13.656], [3.233, 3.747, 14.268], [3.232, 3.726, 11.054], [0.002, 1.877, 16.887], [0.001, 1.868, 18.861], [1.616, 0.936, 19.488], [1.613, 0.938, 16.25], [0.0, 1.865, 22.094], [-0.0, 1.862, 24.07], [1.613, 0.931, 24.7], [1.615, 0.933, 21.465], [-0.001, 1.861, 27.308], [-0.002, 1.86, 29.289], [1.618, 0.924, 29.908], [1.612, 0.929, 26.676], [-1.607, 4.662, 16.883], [-1.612, 4.663, 18.858], [0.001, 3.732, 19.49], [0.002, 3.733, 16.233], [-1.614, 4.661, 22.094], [-1.614, 4.658, 24.071], [-0.001, 3.726, 24.699], [0.0, 3.729, 21.466], [-1.615, 4.656, 27.303], [-1.616, 4.653, 29.279], [-0.002, 3.728, 29.914], [-0.001, 3.723, 26.676], [3.23, 1.87, 16.876], [3.229, 1.868, 18.853], [4.842, 0.936, 19.488], [4.847, 0.938, 16.25], [3.228, 1.865, 22.095], [3.228, 1.862, 24.071], [4.842, 0.931, 24.699], [4.842, 0.933, 21.464], [3.227, 1.861, 27.301], [3.226, 1.86, 29.276], [4.833, 0.924, 29.909], [4.842, 0.929, 26.676], [1.611, 4.662, 16.881], [1.615, 4.663, 18.857], [3.229, 3.731, 19.487], [3.231, 3.736, 16.25], [1.615, 4.661, 22.094], [1.613, 4.658, 24.071], [3.227, 3.726, 24.699], [3.228, 3.729, 21.464], [1.613, 4.656, 27.303], [1.612, 4.654, 29.279], [3.225, 3.722, 29.91], [3.227, 3.725, 26.674]]}, "run_times": ["r²SCAN+rVV10 relaxation of a strained layer in VASP, 2 runs (4 to 32 atoms): 170 to 2,241 s each on 16 vCPUs (Intel Xeon).", "r²SCAN and HSE06 levels of a strained layer in VASP, 2 runs (4 to 32 atoms): 267 to 2,809 s each on 16 vCPUs (Intel Xeon).", "r²SCAN levels of a strained layer, without and with spin–orbit coupling, in VASP, 2 runs (4 to 32 atoms): 101 to 1,026 s each on 16 vCPUs (AMD EPYC).", "r²SCAN relaxation of the superlattice in VASP, 2 runs (96 atoms): 1,848 to 2,406 s each on 60 vCPUs (AMD EPYC, Intel Xeon)."]}